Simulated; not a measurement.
{"formula": "TlSnVBr6", "space_group": "P312", "property": "orbital make-up of the electronic states", "method": {"name": "r²SCAN+U+rVV10 (U = 1 eV on V), with Löwdin's projections of the states", "program": "our DFT code", "known_error": "In our tests on eleven compounds of Cr to Ni, VASP's U, which acts on other orbitals than our DFT code's, gave the d states 1 to 9 points more of the valence edge, in one made the lowest empty state another band's, and moved the d states' centre up by up to 0.4 eV and the anion's p down by up to 0.6 in the five where those were compared, while another choice of orbitals often changes a share by 10 to 60% of itself."}, "notes": ["Our DFT code projects the states on free atoms' orbitals, made orthogonal by Löwdin's method, and our own script averages over energy, so counts and shares are approximate.", "A shell's centre is the mean energy of the middle 80% of its filled states, over all its element's atoms, and its marks are the means around their 10% and 90% points. Its count includes its share of the bonds, so a formally empty shell has one too.", "Energies are from the valence-band top, and states are counted down to −17 eV. A shell may have gaps between its marks, so its centre is a mean and needn't be a level. Weight in a distant band can pull a mark far out, and the centre too.", "The U lowers the filled states of the shell that it acts on and raises the empty ones, so these figures depend on its size.", "The shares of the highest filled and the lowest empty state are means over any states that are degenerate with them. Those within 0.3 eV can differ, since a flatter band nearby can outweigh that state.", "The rest of the states lies in shells that aren't named, such as most elements' outer s, or in no orbital, as between the atoms. Most metals' empty p shells aren't projected on, so their neighbours' counts and shares take in part of that weight.", "These states are calculated without spin–orbit coupling, which would split Br 4p, Sn 5p and Tl 6p.", "The remaining notes are on the crystal's structure and ground state.", "In our tests on five chlorides and bromides, the gap in r²SCAN with a U was up to 1.5 eV too narrow.", "r²SCAN+U+rVV10 can choose the wrong magnetic order, or give one to a crystal that really has none."], "structure": {"cell": {"a": 7.047, "c": 6.931}, "sites": [["Tl", "1a", 0, 0, 0], ["Sn", "1d", "1/3", "2/3", 0.5], ["V", "1f", "2/3", "1/3", 0.5], ["Br", "6l", 0.3789, 0.022, 0.7211]], "relaxed_in": "r²SCAN+U+rVV10 (U = 1 eV on V)", "starting_structure": "a calculated one from the Alexandria database"}, "values": {"filled_shells": {"Tl 6s": {"electrons_per_atom": 2.0, "centre_eV": -4.14, "lower_mark_eV": -5.5, "upper_mark_eV": -1.2}, "Tl 6p": {"electrons_per_atom": 0.8, "centre_eV": null, "lower_mark_eV": null, "upper_mark_eV": -1.9}, "Sn 5s": {"electrons_per_atom": 1.7, "centre_eV": -5.76, "lower_mark_eV": -9.4, "upper_mark_eV": -0.1}, "Sn 5p": {"electrons_per_atom": 1.6, "centre_eV": null, "lower_mark_eV": null, "upper_mark_eV": -2.6}, "V 3d": {"electrons_per_atom": 3.6, "centre_eV": -1.16, "lower_mark_eV": -3.5, "upper_mark_eV": -0.2}, "Br 4p": {"electrons_per_atom": 5.4, "centre_eV": -2.77, "lower_mark_eV": -4.5, "upper_mark_eV": -1.5}}, "shares_within_0.3_eV_of_the_valence_band_top_percent": {"V 3d": 51, "Br 4p": 34, "Sn 5s": 12, "Tl 6p": 1, "Tl 6s": 1, "Sn 5p": 1, "the rest": 1}, "shares_within_0.3_eV_of_the_conduction_band_bottom_percent": {"Br 4p": 50, "Sn 5s": 24, "V 3d": 20, "Tl 6p": 2, "Tl 6s": 1, "the rest": 2}, "shares_of_the_highest_filled_state_percent": {"Br 4p": 59, "Sn 5s": 29, "V 3d": 7, "Tl 6s": 2, "Tl 6p": 1, "the rest": 2}, "shares_of_the_lowest_empty_state_percent": {"Br 4p": 49, "Sn 5s": 24, "V 3d": 21, "Tl 6p": 3, "the rest": 2}}, "ground_state": {"method": "r²SCAN+U+rVV10", "program": "our DFT code", "energy_above_hull_meV_per_atom": 66, "magnetic_order": "antiferromagnetic"}, "notes_on_the_results": {"notes": ["Part of Tl 6p lies far down, among the s bands, which pull its lower mark down to −15.1 eV, and can pull its centre too, which comes out at −5.39 eV, so neither is given as a value.", "Part of Sn 5p lies far down, among the s bands, which pull its lower mark down to −15.1 eV, and can pull its centre too, which comes out at −5.56 eV, so neither is given as a value."]}, "run_times": {"this_property": ["Our DFT code, r²SCAN+U+rVV10 single point with density of states (18 atoms, 75 k-points, 324-point k-mesh for the density of states, spin-polarised): 39 s on 16 vCPUs (AMD EPYC)."]}}